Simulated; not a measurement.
{"formula": "GdPdSbO6", "space_group": "P312", "property": "electric field gradients and quadrupole couplings", "method": {"name": "r²SCAN", "program": "dft", "known_error": "In our tests on 74 crystals, none a known magnet or with a U, 83 quadrupole couplings lay typically 10% from the measured ones, but small ones can be far off, and in four salts with nearly degenerate d orbitals Fe's Mössbauer splittings were mostly 1.6 to 3 times too large."}, "notes": ["The gradients are for atoms at rest. Vzz is the tensor's principal value of largest size. A coupling is the size of eQVzz/h, for the isotope's tabulated quadrupole moment Q (Stone, IAEA, INDC(NDS)-0833, 2021).", "Spin–orbit coupling is left out, which can move the gradients at and beside Gd and Sb. In our tests it moved some heavy elements' by next to nothing, and Bi's in Bi₂Se₃ by over half.", "The gradient at Gd is less sure than the known error says: in our tests on three metals, Gd's was 0.4 to 1.6 times the measured one.", "The gradients are those of the magnetic state, whose order, uneven filling of the orbitals or slight distortion can give a site a gradient or an asymmetry that the structure's symmetry forbids. Where it makes a site's atoms differ, the largest is given. An NQR line leaves out the hyperfine field of that order, which would split it.", "The remaining notes are on the crystal's structure and ground state.", "The gap in r²SCAN is typically 20 to 30% too narrow, by our tests.", "r²SCAN can choose the wrong magnetic order, or give one to a crystal that really has none."], "caution": "The crystal's structure or ground state is in some doubt; see the notes after the results.", "values": {"sites": {"Gd": {"Vzz_1e21_V_per_m2": -9.63, "asymmetry": 0.0, "isotope": "155Gd", "quadrupole_coupling_size_MHz": 296, "highest_NQR_line_MHz": 148}, "Pd": {"Vzz_1e21_V_per_m2": null}, "Sb": {"Vzz_1e21_V_per_m2": 5.09, "asymmetry": 0.0, "Vzz_axis": "along c", "isotope": "121Sb", "quadrupole_coupling_size_MHz": 66.8, "highest_NQR_line_MHz": 20.0}, "O": {"Vzz_1e21_V_per_m2": -11.5, "asymmetry": 0.66, "isotope": "17O", "quadrupole_coupling_size_MHz": 7.13, "highest_NQR_line_MHz": 1.99}}}, "structure": {"cell": {"a": 5.199, "c": 4.969}, "sites": [["Gd", "1a", 0, 0, 0], ["Pd", "1d", "1/3", "2/3", 0.5], ["Sb", "1f", "2/3", "1/3", 0.5], ["O", "6l", 0.3607, 0.0015, 0.28]], "relaxed_in": "r²SCAN", "starting_structure": "a guess, made by putting other elements into another crystal's structure, and relaxing or resizing it with learned potentials"}, "ground_state": {"method": "r²SCAN", "program": "dft", "energy_above_hull_meV_per_atom": 0, "magnetic_order": "ferromagnetic", "kind_of_order_is_decided_in_this_method": false}, "notes_on_the_results": {"notes": ["In 10²¹ V/m², Vzz comes out as −1.0 (asymmetry 0.00) at Pd. That isn't given as a value, since it's what is left of large parts that cancel, on which our codes have disagreed.", "By Löwdin's projections, Sb's p orbital along the axis of Vzz holds 0.57 electrons, and the two across it 0.60 each on average. These counts move charge from anions to cations, so they compare only between sites with like neighbours, and to about 0.03 electron. In our tests an imbalance of under 0.2 electron followed the gradient poorly.", "The remaining notes are on the crystal's structure and ground state.", "The magnetic order is undecided, since the lowest states are too close to rank with confidence."]}, "run_times": {"this_property": ["r²SCAN single point with electric field gradients (9 atoms, 384 k-points, spin-polarised): 3.3 min on 4 vCPUs (Intel Xeon).", "r²SCAN single point (9 atoms, 384 k-points, spin-polarised): 3.9 min on 4 vCPUs (Intel Xeon).", "Together these used 29 vCPU-minutes."]}}